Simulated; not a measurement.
{"formula": "CuAsCl", "space_group": "R-3m", "property": "electric field gradients and quadrupole couplings", "method": {"name": "r²SCAN+rVV10", "program": "dft", "known_error": "In our tests on 74 crystals, 83 quadrupole couplings of various elements lay typically 10% from the measured ones, and within 25% four times in five, though small ones can be far off."}, "notes": ["The gradients are for atoms at rest. Vzz is the tensor's principal value of largest size. A coupling is the size of eQVzz/h, for the isotope's tabulated quadrupole moment Q (Stone, IAEA, INDC(NDS)-0833, 2021).", "The remaining notes are on the crystal's structure and ground state.", "r²SCAN binds monovalent Cu in halides too weakly against divalent Cu and the metal, by 0.3 to 0.5 eV for each Cu atom in our tests against measurement. So it makes the real CuCl, CuBr and CuI unstable, and halides with less Cu too stable.", "r²SCAN+rVV10 puts Cu's and Ag's filled d levels too high, so such a compound's gap is typically 1 to 2 eV too narrow, and can close."], "structure": {"cell": {"a": 3.671, "c": 31.851}, "sites": [["Cu", "6c", 0, 0, 0.0738], ["As", "6c", 0, 0, 0.1456], ["Cl", "6c", 0, 0, 0.3791]], "relaxed_in": "r²SCAN+rVV10", "starting_structure": "a calculated one from the Alexandria database"}, "values": {"sites": {"Cu": {"Vzz_1e21_V_per_m2": 3.89, "asymmetry": 0.0, "Vzz_axis": "along c (towards a neighbouring As)", "isotope": "63Cu", "quadrupole_coupling_size_MHz": 20.7, "highest_NQR_line_MHz": 10.3}, "As": {"Vzz_1e21_V_per_m2": -14.3, "asymmetry": 0.0, "isotope": "75As", "quadrupole_coupling_size_MHz": 107, "highest_NQR_line_MHz": 53.6}, "Cl": {"Vzz_1e21_V_per_m2": -5.3, "asymmetry": 0.0, "isotope": "35Cl", "quadrupole_coupling_size_MHz": 10.5, "highest_NQR_line_MHz": 5.23}}}, "ground_state": {"method": "r²SCAN+rVV10", "program": "dft", "energy_above_hull_meV_per_atom": 8, "magnetic_order": "none"}, "notes_on_the_results": {"notes": ["By Löwdin's projections, Cu's d orbitals hold 9.78 electrons, and dxy + dx²−y² − (dxz + dyz)/2 − dz² is +0.08, with z along the axis of Vzz. These counts move charge from anions to cations, so they compare only between sites with like neighbours, and to about 0.03 electron. A positive imbalance makes Vzz more positive, but uneven p orbitals, which aren't counted, often outweigh it.", "The remaining notes are on the crystal's structure and ground state.", "The crystal's relaxation began in space group C2/m with 6 atoms in the primitive cell, and ended within 0.03 Å of the higher symmetry of space group R-3m.", "The crystal lies 8 meV per atom above another structure of this formula, one from our own calculations in space group P-3m1."]}, "run_times": {"this_property": ["r²SCAN+rVV10 single point with electric field gradients (6 atoms, 300 k-points): 19 s on 4 vCPUs (Intel Xeon).", "r²SCAN+rVV10 single point (6 atoms, 300 k-points): 27 s on 4 vCPUs (Intel Xeon).", "Together these used 3.1 vCPU-minutes."]}}